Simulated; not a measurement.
{"formula": "Rb2NiCl5", "space_group": "I4mm", "property": "magnetic ground state among collinear orders", "method": {"name": "r²SCAN+U+rVV10 (U = 2.4 eV on Ni)", "program": "dft", "known_error": "On oxides and halides with a U in our tests, it told rightly whether a magnet has a net moment or is an antiferromagnet in 158 of 184, missed measured ordered moments by 0.3 μB on average, and gave an order to 10 of 11 that really have none. Its competing phases and elements may have used any of our builds. Put on one zero, their energies agreed within 0.13 meV per atom in nine of ten, but about one magnetic run in fifty ended in another state."}, "notes": ["The moments are spins alone, and a site's is that within a sphere whose radius is about 0.4 of its atom's shortest bond.", "A label such as Cl1 counts that element's sites, in the structure's order.", "In our tests on five chlorides and bromides, the gap in r²SCAN with a U was up to 1.5 eV too narrow."], "caution": "Some of these results are doubtful; see the notes after them.", "values": {"magnetic_order": "ferromagnetic", "kind_of_order_is_decided_in_this_method": true, "net_moment_μB_per_formula_unit": 1.0, "magnetisation_T": 0.051, "site_moments_μB": {"Ni": 1.13, "Cl1": 0.05, "Cl2": -0.05}, "list_of_orders": [{"order": "parallel spins", "energy_meV_per_magnetic_atom": 0}, {"order": "spins opposed in 1/4 of the Ni–Ni pairs at 6.77 Å and 1/4 at 7.02 Å", "energy_meV_per_magnetic_atom": 4.1}, {"order": "spins opposed in half of the Ni–Ni pairs at 6.77 Å and half at 7.02 Å", "energy_meV_per_magnetic_atom": 8.1}, {"order": "spins opposed in half of the Ni–Ni pairs at 6.77 Å and all at 7.02 Å", "energy_meV_per_magnetic_atom": 8.6}, {"order": "spins opposed in all of the Ni–Ni pairs at 6.77 Å and none at 7.02 Å", "energy_meV_per_magnetic_atom": 15.4}]}, "structure": {"cell": {"a": 7.018, "c": 9.211}, "sites": [["Rb", "4b", 0, 0.5, 0], ["Ni", "2a", 0, 0, 0.2197], ["Cl", "2a", 0, 0, 0.9706], ["Cl", "8c", 0.2231, 0.2231, 0.2528]], "relaxed_in": "r²SCAN+U+rVV10 (U = 2.4 eV on Ni)", "starting_structure": "a calculated one from the Alexandria database"}, "ground_state": {"method": "r²SCAN+U+rVV10", "program": "dft", "energy_above_hull_meV_per_atom": 85}, "notes_on_the_results": {"notes": ["By their coarse meshes of k-points, the list's energies can be several meV off.", "Another structure of this formula, one from OQMD in space group P4/mmm, lies 14 meV per atom below the crystal.", "This is the lowest state found from ten collinear starts. The list's distances and energies, per Ni, are from rougher runs with fewer k-points, on the structure relaxed from parallel spins. With the full k-points, and relaxed only where that promised a gain, the best other state of short period (spins opposed in half of the pairs at 6.77 Å and half at 7.02 Å) lies 8.1 meV per Ni higher. An order that turns over less often, as with two layers up and two down, or unevenly, as with one spin in four, lies closer to parallel spins, at +4.1 meV per Ni with the full k-points, but isn't counted as the best other state. The list leaves out the state without moments, which lies at +708.", "The electrons with a U may settle in several states, and this is the lowest that a search found in this cell."]}}